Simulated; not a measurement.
{"formula": "Cr9Ru4", "space_group": "R-3m", "property": "orbital make-up of the electronic states", "method": {"name": "r²SCAN, with Löwdin's projections of the states", "program": "our DFT code", "known_error": "In our tests on 61 crystals, our DFT code and VASP agreed within 0.05 eV on a centre and 1 point on a share nine times in ten, but another choice of orbitals often changes a share by 10 to 60% of itself, and typically moves a centre by 0.1 eV, or by 0.3 for an early metal's d and 0.7 for a metal's p."}, "notes": ["Our DFT code projects the states on free atoms' orbitals, made orthogonal by Löwdin's method, and our own script averages over energy, so counts and shares are approximate.", "A shell's centre is the mean energy of the middle 80% of its filled states, over all its element's atoms, and its marks are the means around their 10% and 90% points. Its count includes its share of the bonds, so a formally empty shell has one too.", "Energies are from the Fermi level, and states are counted down to −12 eV, or −17 for Cr 3d. A shell may have gaps between its marks, so its centre is a mean and needn't be a level. Weight in a distant band can pull a mark far out, and the centre too.", "Densities of states are of both spins, and are converged to about 5%, except beside narrow peaks and in dips. Those at the Fermi level are averaged over about 0.1 eV, so beside a steep edge they take in its tail.", "The rest of the states lies in shells that aren't named, such as most elements' outer s, or in no orbital, as between the atoms. Most metals' empty p shells aren't projected on, so their neighbours' counts and shares take in part of that weight.", "The remaining notes are on the crystal's structure and ground state.", "r²SCAN puts the magnetic metals Cr, Fe and Co too low in energy beside many of their compounds, so one that has been made can seem unstable, most of all where that element is among its competing phases.", "r²SCAN can give a metal moments that are too large, or that the real one lacks, and can choose the wrong order."], "caution": "The crystal's structure or ground state is in some doubt; see the notes after the results.", "structure": {"cell": {"a": 4.662, "c": 25.582}, "sites": [["Cr", "3a", 0, 0, 0], ["Cr", "6c", 0, 0, 0.4572], ["Cr", "18h", 0.1656, 0.8344, 0.7425], ["Ru", "6c", 0, 0, 0.1676], ["Ru", "6c", 0, 0, 0.3518]], "relaxed_in": "r²SCAN", "starting_structure": "a calculated one from the Open Quantum Materials Database"}, "values": {"filled_shells": {"Cr 3d": {"electrons_per_atom": 5.1, "centre_eV": -2.31, "lower_mark_eV": -4.5, "upper_mark_eV": -0.6}, "Ru 4d": {"electrons_per_atom": 7.2, "centre_eV": -3.03, "lower_mark_eV": -4.8, "upper_mark_eV": -0.7}}, "states_at_the_fermi_level_per_eV_per_atom": 1.0, "mean_states_per_eV_per_atom_in_ranges_from_the_fermi_level": {"−1.5 to 0 eV": 1.11, "−0.3 to 0 eV": 0.85, "0 to 0.3 eV": 1.07, "0 to 1.5 eV": 1.19}, "shares_at_the_fermi_level_percent": {"Cr 3d": 65, "Ru 4d": 29, "the rest": 6}, "states_at_the_fermi_level_per_eV_per_atom_of_its_element": {"Cr 3d": 0.94, "Ru 4d": 0.96}}, "ground_state": {"method": "r²SCAN", "program": "our DFT code", "energy_above_hull_meV_per_atom": 278, "magnetic_order": "antiferromagnetic"}, "notes_on_the_results": {"notes": ["Within 1.5 eV of the Fermi level the density of states, per eV and atom and averaged over about 0.1 eV, is highest (1.60) at +1.45 eV. Within 1.5 eV of the Fermi level it is lowest (0.71) at +0.40 eV.", "The remaining notes are on the crystal's structure and ground state.", "In its magnetic order, a distortion shifts atoms by up to 0.02 Å, which is averaged out in the structure that is given."]}, "run_times": {"this_property": ["Our DFT code, r²SCAN single point with density of states (13 atoms, 9×9×9 k-mesh, 17×17×17 k-mesh for the density of states, spin-polarised): 8.5 min on 16 vCPUs (AMD EPYC)."]}}